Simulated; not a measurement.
{"formula": "K3Ac3PaS8", "space_group": "R-3m", "property": "magnetic ground state among collinear orders", "method": {"name": "r²SCAN+rVV10", "program": "dft", "known_error": "On compounds of Ce, Yb and the actinides in our tests, it told rightly whether a magnet has a net moment or is an antiferromagnet in 29 of 41, and gave moments to 30 of 43 that have no magnetic order."}, "notes": ["The moments are spins alone, and a site's is that within a sphere whose radius is about 0.4 of its atom's shortest bond.", "The values with spin–orbit coupling rest on a further run, with no atom moved and the spins started along c. All the others leave it out.", "Few compounds of Pa have been made, so a missing competing phase is likelier than usual.", "A partly filled 5f shell has several states in r²SCAN, and a calculation can end in one that is up to 0.1 eV per atom above the lowest, with another gap and another ranking of the magnetic orders.", "The moments on protactinium are the spins alone, without the orbital moment, which opposes the spin and is usually as large or larger. The real moments on protactinium, and their order, may be quite different, or they may vanish.", "r²SCAN puts the filled 5f levels of protactinium too high and the empty ones too low, so the real gap may be much wider than r²SCAN's.", "With spin–orbit coupling a gap in r²SCAN+rVV10 is usually too narrow, so it needn't be nearer the real one than the gap without."], "caution": "Some of these results are doubtful; see the notes after them.", "structure": {"cell": {"a": 8.699, "c": 21.904}, "sites": [["K", "9d", 0.5, 0, 0.5], ["Ac", "9e", 0.5, 0, 0], ["Pa", "3a", 0, 0, 0], ["S", "6c", 0, 0, 0.2605], ["S", "18h", 0.1546, 0.8454, 0.068]], "relaxed_in": "r²SCAN+rVV10", "starting_structure": "a calculated one from the Alexandria database"}, "values": {"magnetic_order": "ferromagnetic", "kind_of_order_is_decided_in_this_method": false, "net_moment_μB_per_formula_unit": 1.0, "magnetisation_T": 0.024, "site_moments_μB": {"Pa": 0.92}, "with_spin_orbit": {"sizes_of_spin_moments_μB": {"Pa": 0.84}, "net_spin_moment_μB_per_formula_unit": 0.93}, "without_it_on_the_same_k_points": {"sizes_of_spin_moments_μB": {"Pa": 0.92}, "net_spin_moment_μB_per_formula_unit": 1.0}, "list_of_orders": [{"order": "spins opposed in 2/3 of the Pa–Pa pairs at 8.70 Å and 2/3 at 8.86 Å", "energy_meV_per_magnetic_atom": -0.2}, {"order": "spins opposed in 2/3 of the Pa–Pa pairs at 8.70 Å and 1/3 at 8.86 Å", "energy_meV_per_magnetic_atom": -0.2}, {"order": "parallel spins", "energy_meV_per_magnetic_atom": 0}, {"order": "spins opposed in none of the Pa–Pa pairs at 8.70 Å and all at 8.86 Å", "energy_meV_per_magnetic_atom": 0.0}]}, "ground_state": {"method": "r²SCAN+rVV10", "program": "dft", "energy_above_hull_meV_per_atom": 50}, "notes_on_the_results": {"notes": ["By their coarse meshes of k-points, the list's energies can be several meV off.", "The magnetic order is undecided, since the lowest states are too close to rank with confidence. One of them has opposed spins and no net moment, and the values are for another. The spins lie 8.7 Å or more apart and hardly couple, so they would be paramagnetic at all but the lowest temperatures.", "No state is clearly lower than this one, of those found from five collinear starts. The list's distances and energies, per Pa, are from rougher runs with fewer k-points, on the structure relaxed from parallel spins. With the full k-points, and relaxed only where that promised a gain, the best other state lies 0.2 meV per Pa lower. That is so slight that parallel spins are shown by convention. The gap depends on the order: in r²SCAN+rVV10 and on the same k-points, another state, with opposed spins and no net moment, has a gap that is 0.06 eV wider. The list leaves out the state without moments, which lies at +499."]}}